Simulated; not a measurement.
{"formula": "TaCoNi14", "space_group": "Amm2", "property": "relaxed structure and formation energy", "method": {"name": "r²SCAN", "program": "dft", "known_error": "On magnetic metals in our tests, it missed measured formation enthalpies by 0.08 eV per atom and volumes by 2% on average. Its competing phases and elements may have used any of our builds. Put on one zero, their energies agreed within 0.13 meV per atom in nine of ten, but about one magnetic run in fifty ended in another state."}, "notes": ["A learned potential took the relaxation's first steps, and DFT finished it. No distortion of lower symmetry was looked for, except any that an order of spins or orbitals brings, so the crystal may be unstable against one.", "The values with spin–orbit coupling rest on a further run, with no atom moved and the spins started along c. All the others leave it out.", "The hull is built from a list of measured and predicted phases of these elements, in the same method. Most of those were relaxed by a learned potential and then loosely by DFT, which in a few left the potential's cell as it was.", "In our tests the cohesive energies of 22 transition metals missed by 0.4 eV per atom on average, and a compound carries its elements' errors in proportion.", "The states at the Fermi level are averaged over about 0.1 eV.", "A label such as Ni1 counts that element's sites, in the structure's order.", "The formation energy is relative to bcc Ta, ferromagnetic fcc Co (lower in r²SCAN than its usual form) and ferromagnetic fcc Ni.", "Our list of phases has no other structure of this formula, so none was compared.", "r²SCAN puts the magnetic metals Cr, Fe and Co too low in energy beside many of their compounds, so one that has been made can seem unstable, most of all where that element is among its competing phases. In our tests, the formation energies of CoSb, Co₂P, Zr₂Co, HfCo₂, FeGe, FeSi and Cr₃Si lay about 0.1 to 0.2 eV per atom above measured ones, but those of Pt's alloys with Cr or Fe (CrPt₃, FePt, FePt₃ and Fe₃Pt) lay about as far below.", "r²SCAN can give a metal moments that are too large, or that the real one lacks, and can choose the wrong order."], "structure": {"cell": {"a": 8.16, "b": 4.979, "c": 8.631}, "sites": [["Ta", "2a", 0, 0, 0], ["Co", "2a", 0, 0, 0.4991], ["Ni", "2b", 0.5, 0, 0.3323], ["Ni", "2b", 0.5, 0, 0.8312], ["Ni", "4c", 0.2477, 0, 0.6638], ["Ni", "4c", 0.2551, 0, 0.1666], ["Ni", "4d", 0, 0.2477, 0.2502], ["Ni", "4e", 0.5, 0.2493, 0.5827], ["Ni", "8f", 0.2542, 0.2472, 0.4146]], "relaxed_in": "r²SCAN", "before_relaxation": {"source": "a calculated one from the Alexandria database", "space_group": "Amm2", "cell": {"a": 8.226, "b": 5.035, "c": 8.733}, "sites": [["Ta", "2a", 0, 0, 0], ["Co", "2a", 0, 0, 0.4991], ["Ni", "2b", 0.5, 0, 0.333], ["Ni", "2b", 0.5, 0, 0.8324], ["Ni", "4c", 0.2476, 0, 0.6647], ["Ni", "4c", 0.2538, 0, 0.1673], ["Ni", "4d", 0, 0.2487, 0.25], ["Ni", "4e", 0.5, 0.2493, 0.5832], ["Ni", "8f", 0.2531, 0.2468, 0.4151]]}}, "values": {"formation_energy_eV_per_atom": -0.003, "energy_above_hull_meV_per_atom": 86, "cohesive_energy_eV_per_atom": 4.87, "band_gap_eV": 0.0, "states_at_fermi_level_per_eV_per_atom": 1.16, "unenhanced_sommerfeld_coefficient_mJ_per_K2_per_mol_of_atoms": 2.73, "density_g_per_cm3": 10.05, "volume_Å3_per_atom": 10.96, "magnetic_order": "ferromagnetic", "kind_of_order_is_decided_in_this_method": true, "net_moment_μB_per_formula_unit": 9.49, "formation_energy_with_spin_orbit_eV_per_atom": -0.005, "band_gap_with_spin_orbit_eV": 0.0, "states_at_fermi_level_with_spin_orbit_per_eV_per_atom": 1.17, "dimensions_of_bonding": 3, "is_polar": true, "nearest_neighbours_Å": {"Ni–Ni": 2.46, "Co–Ni": 2.47, "Ta–Ni": 2.49}, "neighbours": {"Ta": "10 Ni at 2.49 to 2.54 Å and 2 Co at 2.49 Å [anticuboctahedron]", "Co": "10 Ni at 2.47 to 2.52 Å and 2 Ta at 2.49 Å [anticuboctahedron]", "Ni1, Ni2 and Ni6": "12 Ni at 2.46 to 2.52 Å [anticuboctahedron]", "Ni3": "1 Co at 2.47 Å and 11 Ni at 2.48 to 2.52 Å [cuboctahedron]", "Ni4": "11 Ni at 2.46 to 2.52 Å and 1 Ta at 2.53 Å [cuboctahedron]", "Ni5": "8 Ni at 2.47 to 2.52 Å, 2 Co at 2.48 and 2.51 Å and 2 Ta at 2.49 and 2.50 Å [anticuboctahedron]", "Ni7": "10 Ni at 2.46 to 2.52 Å, 1 Co at 2.52 Å and 1 Ta at 2.54 Å [cuboctahedron]"}, "lowest_mixture_of_other_formulas": [{"formula": "CoNi8", "space_group": "I4/mmm", "share_of_atoms": 0.562, "formation_energy_eV_per_atom": -0.007, "structure_is_from": "Alexandria"}, {"formula": "TaNi3", "space_group": "I4/mmm", "share_of_atoms": 0.25, "formation_energy_eV_per_atom": -0.341, "structure_is_from": "the Materials Project"}, {"formula": "Ni", "share_of_atoms": 0.188}], "energy_above_that_mixture_meV_per_atom": 86}, "run_times": {"relaxation_and_ground_state": ["The learned potential PET-OMat, first guess at the structure, which DFT may not use (16 atoms): 9 s on 4 vCPUs (Intel Xeon).", "r²SCAN single point, 2 runs (16 atoms): 38 s (180 k-points, light settings) and 53 s (48 k-points, spin-polarised) on 4 vCPUs (Intel Xeon).", "r²SCAN single point, 53 runs (spin-polarised): from 21 s (16 atoms, 180 k-points, light settings) to 9.5 min (32 atoms, 450 k-points) on 16 vCPUs (Intel Xeon), summing to 60 min.", "r²SCAN relaxation, 4 runs (spin-polarised): from 63 s (16 atoms, 240 k-points, 4 steps) to 11 min (32 atoms, 128 k-points, 5 steps) on 16 vCPUs (Intel Xeon), summing to 15 min.", "r²SCAN single point, 2 runs (32 atoms, 90 k-points, spin-polarised, light settings): 20 to 22 min each on 16 vCPUs (Intel Xeon).", "r²SCAN single point with band energies (16 atoms, 1,296 k-points, bands at 223 k-points, spin-polarised): 3.6 min on 16 vCPUs (Intel Xeon).", "r²SCAN single point with density of states (16 atoms, 108 k-points, 864-point k-mesh for the density of states, spin-polarised): 98 s on 16 vCPUs (Intel Xeon).", "r²SCAN+SOC single point with density of states (16 atoms, 108 k-points, 864-point k-mesh for the density of states): 4.6 min on 16 vCPUs (Intel Xeon).", "Together these used 34 vCPU-hours."]}}